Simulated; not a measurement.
{"series": "Loss of Cl from TiClₙ(NMe2)₄₋ₙ as a radical, in the gas", "what_changes": "the number of Cl ligands, n", "about": "These values are gathered from the members' own records, and the series may have further members that aren't given here. A pair of members is compared in the methods that have both. The methods disagree on it if two put it in opposite orders, each by more than any stated margin, and it's otherwise too close to tell if one is within that margin. Signs are counted likewise. A percentage is null where the mean size is within the margin. Agreement between methods doesn't show that they're right.", "quantities": [{"quantity": "the reaction's enthalpy at 298 K, in kJ/mol", "methods_and_checks": ["Single points, in Gaussian bases, on PBE0-D3(BJ) structures, with shared vibrational and spin–orbit terms. CCSD(T) is in a triple-zeta basis, with MP2's correction to quadruple zeta. A member may never have been made. The check that follows covers only the members that are marked as within it. On 30 measured transition metals' bond enthalpies (nearly all to F, Cl or methyl, and none of them to Zr or Hf), ωB97M-V is off by a mean of 18 kJ/mol (4.8%), and passes the marks that were set beforehand."], "members": [{"member": "TiCl(NMe2)3", "note": "It's within the check.", "ωB97M-V": 466.8, "PBE0-D3(BJ)": 472.7, "r²SCAN-D4": 496.4, "ωB97M(2)": 489.7, "CCSD(T)": 487.9}, {"member": "TiCl2(NMe2)2", "note": "It's within the check.", "ωB97M-V": 425.7, "PBE0-D3(BJ)": 434.5, "r²SCAN-D4": 461.6, "ωB97M(2)": 450.0, "CCSD(T)": 448.7}, {"member": "TiCl3(NMe2)", "note": "It's within the check.", "ωB97M-V": 383.4, "PBE0-D3(BJ)": 396.1, "r²SCAN-D4": 426.4, "ωB97M(2)": 407.8, "CCSD(T)": 405.9}, {"member": "TiCl4", "note": "It's within the check. ωB97M-V is 6% from this reaction's measured enthalpy, which is 376 kJ/mol by the data of Hildenbrand, J. Phys. Chem. A 113, 1472 (2009), abstract; McBride, Zehe and Gordon, NASA/TP-2002-211556, Table B1. Either may be at fault.", "ωB97M-V": 351.7, "PBE0-D3(BJ)": 369.1, "r²SCAN-D4": 404.5, "ωB97M(2)": 377.9, "CCSD(T)": 374.2}], "agreement": {"margin": 4.0, "all methods": {"on_each_member's_sign": {"agree": 4, "disagree": 0}, "on_each_pair's_order": {"agree": 6, "disagree": 0}}, "PBE0-D3(BJ) against ωB97M-V": {"on_each_member's_sign": {"agree": 4, "disagree": 0}, "on_each_pair's_order": {"agree": 6, "disagree": 0}, "mean_difference": 11.2, "mean_absolute_difference_as_percent_of_the_mean_size": 2.8, "mean_absolute_difference_in_changes_between_members_as_percent_of_their_mean_size": 9.9}, "r²SCAN-D4 against ωB97M-V": {"on_each_member's_sign": {"agree": 4, "disagree": 0}, "on_each_pair's_order": {"agree": 6, "disagree": 0}, "mean_difference": 40.3, "mean_absolute_difference_as_percent_of_the_mean_size": 9.9, "mean_absolute_difference_in_changes_between_members_as_percent_of_their_mean_size": 19.8}, "ωB97M(2) against ωB97M-V": {"on_each_member's_sign": {"agree": 4, "disagree": 0}, "on_each_pair's_order": {"agree": 6, "disagree": 0}, "mean_difference": 24.5, "mean_absolute_difference_as_percent_of_the_mean_size": 6.0, "mean_absolute_difference_in_changes_between_members_as_percent_of_their_mean_size": 2.6}, "CCSD(T) against ωB97M-V": {"on_each_member's_sign": {"agree": 4, "disagree": 0}, "on_each_pair's_order": {"agree": 6, "disagree": 0}, "mean_difference": 22.3, "mean_absolute_difference_as_percent_of_the_mean_size": 5.5, "mean_absolute_difference_in_changes_between_members_as_percent_of_their_mean_size": 1.5}}}, {"quantity": "the length of the bond that breaks, in Å", "methods_and_checks": ["Relaxed in PBE0-D3(BJ), in the DFT code. On 33 measured gas-phase bond lengths, PBE0-D3(BJ) is off by a mean of 0.009 Å (0.5%), and passes the marks that were set beforehand."], "members": [{"member": "TiCl(NMe2)3", "PBE0-D3(BJ)": 2.274}, {"member": "TiCl2(NMe2)2", "PBE0-D3(BJ)": 2.241}, {"member": "TiCl3(NMe2)", "PBE0-D3(BJ)": 2.204}, {"member": "TiCl4", "PBE0-D3(BJ)": 2.163}]}]}